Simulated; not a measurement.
{"formula": "ZrCuZn", "space_group": "P-62m", "property": "electric field gradients and quadrupole couplings", "method": {"name": "r²SCAN", "program": "dft", "known_error": "In our tests on 74 crystals, 83 quadrupole couplings of various elements lay typically 10% from the measured ones, and within 25% four times in five, though small ones can be far off."}, "notes": ["The gradients are for atoms at rest. Vzz is the tensor's principal value of largest size. A coupling is the size of eQVzz/h, for the isotope's tabulated quadrupole moment Q (Stone, IAEA, INDC(NDS)-0833, 2021). A site's number counts its element's sites in the structure's order."], "caution": "Some of these results are doubtful; see the notes after them.", "structure": {"cell": {"a": 6.81, "c": 3.596}, "sites": [["Zr", "3f", 0.4088, 0, 0], ["Cu", "1a", 0, 0, 0], ["Cu", "2d", "1/3", "2/3", 0.5], ["Zn", "3g", 0.7454, 0, 0.5]], "relaxed_in": "r²SCAN", "starting_structure": "a calculated one from the Alexandria database"}, "values": {"sites": {"Zr": {"Vzz_1e21_V_per_m2": 5.31, "asymmetry": 0.43, "isotope": "91Zr", "quadrupole_coupling_size_MHz": 22.6, "highest_NQR_line_MHz": 6.56}, "Cu1": {"Vzz_1e21_V_per_m2": -0.35, "asymmetry": 0.0, "Vzz_axis": "along c", "isotope": "63Cu", "quadrupole_coupling_size_MHz": 1.84, "highest_NQR_line_MHz": 0.922}, "Cu2": {"Vzz_1e21_V_per_m2": 2.67, "asymmetry": 0.0, "Vzz_axis": "along c", "isotope": "63Cu", "quadrupole_coupling_size_MHz": 14.2, "highest_NQR_line_MHz": 7.1}, "Zn": {"Vzz_1e21_V_per_m2": -2.42, "asymmetry": 0.01, "isotope": "67Zn", "quadrupole_coupling_size_MHz": 7.15, "highest_NQR_line_MHz": 2.15}}}, "ground_state": {"method": "r²SCAN", "program": "dft", "energy_above_hull_meV_per_atom": 4, "magnetic_order": "none"}, "notes_on_the_results": {"notes": ["At Cu1, a coarser mesh of k-points changes the gradient by 8%.", "By Löwdin's projections, Cu1's d orbitals hold 9.73 electrons, and dxy + dx²−y² − (dxz + dyz)/2 − dz² is −0.05, with z along the axis of Vzz; Cu2's d orbitals hold 9.62 electrons, and dxy + dx²−y² − (dxz + dyz)/2 − dz² is +0.01, with z along the axis of Vzz. These counts move charge from anions to cations, so they compare only between sites with like neighbours, and to about 0.03 electron. A positive imbalance makes Vzz more positive, but uneven p orbitals, which aren't counted, often outweigh it.", "At Zr and Zn, a coarser mesh of k-points may change the gradient by up to a quarter, or by 0.04 × 10²¹ V/m² where it is small."]}, "run_times": {"this_property": ["r²SCAN single point with electric field gradients (9 atoms, 3,312 k-points): 25 s on 16 vCPUs (AMD EPYC).", "r²SCAN single point with electric field gradients (9 atoms, 1,800 k-points): 71 s on 4 vCPUs (AMD EPYC).", "r²SCAN single point (9 atoms, 896 k-points): 45 s on 4 vCPUs (AMD EPYC).", "Together these used 14 vCPU-minutes."]}}